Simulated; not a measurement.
{"formula": "In2HfS3", "space_group": "P2_1/m", "property": "electronic permittivity and Born charges", "method": {"name": "HSE06 perturbation theory, with the ions held, on the structure from r²SCAN+rVV10", "program": "dft", "known_error": "In our tests of HSE06 on 19 crystals without moments, the electronic permittivity was typically 2% from the measured one, and at worst 35% too low."}, "notes": ["HSE06, or a U, can also open a gap in a crystal that is really a metal, and an insulator's response then doesn't apply to it.", "The structure's stability wasn't tested in HSE06.", "The remaining notes are on the crystal's structure and ground state.", "The ground state's two gaps alone don't show whether spin–orbit coupling has inverted the bands."], "caution": "Some of these results are doubtful; see the notes after them.", "values": {"electronic_permittivity": null, "refractive_index": null, "principal_refractive_indices": null, "birefringence": null, "reflectance_below_the_gap": null, "electronic_polarisability_Å3_per_formula_unit": null, "electronic_permittivity_tensor": null, "born_charges_e": null}, "structure": {"cell": {"a": 8.917, "b": 3.674, "c": 9.018, "beta": 100.08}, "sites": [["In", "2e", 0.0002, 0.25, 0.1793], ["In", "2e", 0.7543, 0.25, 0.5494], ["Hf", "2e", 0.4094, 0.25, 0.8263], ["S", "2e", 0.1527, 0.25, 0.6647], ["S", "2e", 0.499, 0.25, 0.3277], ["S", "2e", 0.6729, 0.25, 0.0044]], "relaxed_in": "r²SCAN+rVV10", "starting_structure": "a calculated one, made by putting other elements into a structure from the Materials Project or the Crystallography Open Database and relaxing it with the learned potential PET-OMat"}, "ground_state": {"method": "r²SCAN+rVV10", "program": "dft", "energy_above_hull_meV_per_atom": 32, "magnetic_order": "none"}, "notes_on_the_results": {"notes": ["The numbers that follow are only as calculated, and are too unsure to count as results. The response to a field didn't converge with the k-points of our usual mesh, and no finer one was run.", "Electronic permittivity ε∞, with the ions held: 11.22 along b, and from 8.83 to 11.66 in the plane of a and c, with a mean of 10.57. Well below the gap and above the vibrations, the mean gives a refractive index of 3.251, and the birefringence is 0.443.", "Born charges in e, as means over directions: In1 +2.30 (principal values +1.71, +2.36 and +2.82), In2 +2.32 (principal values +1.75, +2.17 and +3.03), Hf +5.03 (principal values +2.93, +5.70 and +6.46), S1 −3.45 (principal values −3.88, −3.30 and −3.18), S2 −3.20 (principal values −4.14, −3.13 and −2.32), S3 −3.00 (principal values −3.88, −3.26 and −1.85).", "The crystal has no gap in r²SCAN+rVV10, and a separate run found one of 0.13 eV in HSE06. Band gap in HSE06, with spin–orbit coupling: 0.11 eV, against 0.13 eV without it. With it the least direct gap is 0.69 eV.", "Where the gap without exact exchange is narrow or closed, as it is here, HSE06's electronic permittivity can be far off.", "The remaining notes are on the crystal's structure and ground state.", "The crystal's relaxation moved far from the starting structure.", "The ground state's bands, in r²SCAN+rVV10, touch or overlap only slightly, and that functional can close a real gap."]}, "run_times": {"this_property": ["HSE06 single point (12 atoms, 30 k-points): 37 s on 16 vCPUs (Intel Xeon).", "HSE06 DFPT permittivity and Born charges with their ground state (12 atoms, 30 k-points): 17 min on 32 vCPUs (Intel Xeon).", "Together these used 9.1 vCPU-hours."]}}